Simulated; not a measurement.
{"formula": "La2NiIrO6", "space_group": "P-1", "property": "relaxed structure and formation energy", "method": {"name": "r²SCAN+U (U = 2.4 eV on Ni)", "program": "Our DFT code, and our DFT code for spin–orbit coupling, in r²SCAN's locally collinear form", "known_error": "On oxides and halides with a U in our tests, it missed measured formation enthalpies by 0.03 eV per atom and volumes by 1% on average. Its competing phases and elements may have used any of our builds. Put on one zero, their energies agreed within 0.13 meV per atom in nine of ten, but about one magnetic run in fifty ended in another state."}, "notes": ["A learned potential took the relaxation's first steps, and DFT finished it. No distortion of lower symmetry was looked for, except any that an order of spins or orbitals brings, so the crystal may be unstable against one.", "The values with spin–orbit coupling rest on a further run, with no atom moved and the spins started along c. All the others leave it out. In our tests on six compounds, our DFT code and VASP differed by 0.01 eV per atom on average in the coupling's effect on the formation energy.", "The hull is built from a list of measured and predicted phases of these elements, in the same method. Most of those were relaxed by a learned potential and then loosely by DFT, which in a few left the potential's cell as it was.", "The energies of the metals with a U, and of O₂, F₂ and Cl₂, each have a shift that is fitted to measured formation enthalpies.", "A label such as O1 counts that element's sites, in the structure's order.", "Through its 9 O, La shares faces with 1 Ni and 1 Ir, edges with 6 La, 3 Ni and 3 Ir, and corners with 6 La. Through its 6 O, Ni shares faces with 2 La, edges with 6 La, and corners with 6 Ir. Through its 6 O, Ir shares faces with 2 La, edges with 6 La, and corners with 6 Ni.", "The formation energy is relative to double hcp La, Ni's fitted energy, fcc Ir and O₂'s fitted energy.", "Its gap is called direct or indirect in the zone of the magnetic cell, which is twice as large as the crystal's primitive cell and folds its bands.", "The magnetic orders were compared without spin–orbit coupling, which is strong on Ir, and can change which is lowest.", "r²SCAN+U can choose the wrong magnetic order, or give one to a crystal that really has none."], "caution": "Some of these results are doubtful; see the notes after them.", "structure": {"cell": {"a": 5.47, "b": 5.478, "c": 5.532, "alpha": 61.57, "beta": 62.68, "gamma": 62.8}, "sites": [["La", "2i", 0.252, 0.2523, 0.2444], ["Ni", "1a", 0, 0, 0], ["Ir", "1h", 0.5, 0.5, 0.5], ["O", "2i", 0.1743, 0.3328, 0.7679], ["O", "2i", 0.2476, 0.8353, 0.6638], ["O", "2i", 0.3276, 0.7272, 0.1787]], "relaxed_in": "r²SCAN+U (U = 2.4 eV on Ni)", "before_relaxation": {"source": "a calculated one from the Alexandria database", "space_group": "R-3", "cell": {"a": 5.735, "c": 13.26}, "sites": [["La", "6c", 0, 0, 0.2508], ["Ni", "3a", 0, 0, 0], ["Ir", "3b", 0, 0, 0.5], ["O", "18f", 0.0033, 0.4161, 0.2494]]}}, "values": {"formation_energy_eV_per_atom": -2.477, "energy_above_hull_meV_per_atom": 11, "band_gap_eV": 0.28, "gap_is_direct": false, "least_direct_gap_eV": 0.39, "density_g_per_cm3": 8.41, "volume_Å3_per_atom": 12.33, "magnetic_order": "antiferromagnetic", "kind_of_order_is_decided_in_this_method": true, "net_moment_μB_per_formula_unit": 0.0, "formation_energy_with_spin_orbit_eV_per_atom": -2.496, "band_gap_with_spin_orbit_eV": 0.4, "dimensions_of_bonding": 3, "is_polar": false, "nearest_neighbours_Å": {"Ir–O": 1.99, "Ni–O": 2.03, "La–O": 2.36}, "neighbours": {"La": "9 O at 2.36 to 2.95 Å [3 more O at 3.28 to 3.31 Å]", "Ni": "6 O (2 at 2.03, 2 at 2.05 and 2 at 2.07 Å) [NiO₆ octahedron, angles 86 to 94°]", "Ir": "6 O (2 at 1.99, 2 at 2.00 and 2 at 2.05 Å) [IrO₆ octahedron, angles 84 to 96°]", "O1": "1 Ir at 2.00 Å, 1 Ni at 2.03 Å (Ir–O–Ni 153°) and 3 La (1 at 2.40, 1 at 2.66 and 1 at 2.95 Å)", "O2": "1 Ir at 2.05 Å, 1 Ni at 2.07 Å (Ir–O–Ni 153°) and 3 La (1 at 2.36, 1 at 2.77 and 1 at 2.80 Å)", "O3": "1 Ir at 1.99 Å, 1 Ni at 2.05 Å (Ir–O–Ni 155°) and 3 La (1 at 2.41, 1 at 2.65 and 1 at 2.89 Å)"}, "shortest_distances_of_other_pairs_Å": {"La–Ni": 3.3, "La–Ir": 3.31, "La–La": 3.88, "Ni–Ir": 3.91}, "lowest_mixture_of_other_formulas": [{"formula": "La5Ir2O12", "space_group": "C2/m", "share_of_atoms": 0.7, "formation_energy_eV_per_atom": -2.903, "structure_is_from": "Alexandria"}, {"formula": "NiO", "space_group": "Fm-3m", "share_of_atoms": 0.2, "formation_energy_eV_per_atom": -1.234, "structure_is_from": "the Materials Project"}, {"formula": "La3Ir3O11", "space_group": "Pn-3", "share_of_atoms": 0.089, "formation_energy_eV_per_atom": -2.3, "structure_is_from": "the Materials Project"}, {"formula": "Ir", "share_of_atoms": 0.011}], "energy_above_that_mixture_meV_per_atom": 7}, "notes_on_the_results": {"notes": ["The crystal's relaxation began in space group R-3 with 10 atoms in the primitive cell, and didn't keep that symmetry.", "The crystal lies 11 meV per atom above another structure of this formula, one from the Materials Project in space group P2_1/c. That structure has a formation energy of −2.488 eV per atom and 12.4 Å³ per atom, and is listed with 20 atoms in its primitive cell. On its own mesh of k-points, that structure's gap is 0.1 eV in r²SCAN+U (a full calculation may find another magnetic order, and a gap that differs by about 1 eV). The Materials Project or the COD lists a sample in that space group.", "Occupations of the d shells' natural orbitals, out of 1 for each spin, with U = 2.4 eV on Ni: Ni, majority 1.00 × 2, 0.99 × 3 and minority 0.99 × 3, 0.16, 0.15.", "The electrons with a U may settle in several states, and this is the lowest that a search found in this cell.", "The crystal has moments on Ir, which has no U, and in our tests on such compounds so narrow a gap in r²SCAN+U was typically a seventh of HSE06's.", "That build's U acts on slightly different orbitals, and its runs started from the ground state's moments, but not from its filling of the orbitals. The two runs' gaps are 0.42 eV with the coupling and 0.30 eV without it, and the gap that is given adds that change to the ground state's own. With the coupling, single spins ended up to 26° from their starting order and axis, so its changes include that. The spins' common axis was held where it started, and another may be lower in energy.", "With spin–orbit coupling, Ir's spin density can point many ways within each atom, and r²SCAN has no unique form for that. The run with it takes the locally collinear form, which follows the spin's direction at each point. The gap and Ir's spin can depend strongly on that choice, and on the code. The projected form, which is our DFT code's default and takes only the spin along one axis, tends to give narrower gaps, and the multicollinear form wider ones. None is known to be the most accurate. We haven't tested this form's energies or densities of states against another code."]}, "run_times": {"relaxation_and_ground_state": ["The learned potential PET-OMat, first guess at the structure, which DFT may not use (10 atoms): 9 s on 4 vCPUs (Intel Xeon).", "Our DFT code, r²SCAN+U single point, 11 runs: from 7 s (10 atoms, 6×6×6 k-mesh, light settings) to 43 s (20 atoms, 24 k-points, spin-polarised, light settings) on 4 vCPUs, summing to 3.5 min.", "Our DFT code, r²SCAN+U single point, 39 runs (spin-polarised): from 6 s (10 atoms, 180 k-points, light settings) to 2.2 min (40 atoms, 100 k-points) on 16 vCPUs, summing to 16 min.", "Our DFT code, r²SCAN+U search for the lowest filling of the orbitals, 3 runs (spin-polarised, light settings): from 35 s to 65 s (both of those: 10 atoms, 3×3×3 k-mesh) on 4 vCPUs (Intel Xeon), summing to 2.2 min.", "Our DFT code, r²SCAN+U relaxation, 13 runs (spin-polarised): from 11 s (10 atoms, 7×7×7 k-mesh, 5 steps) to 6.4 min (40 atoms, 84 k-points, 11 steps) on 16 vCPUs, summing to 15 min.", "Our DFT code, r²SCAN+U single point with band energies, 2 runs (20 atoms, 200 k-points, spin-polarised): 33 s (bands at 29 k-points) and 71 s (bands at 275 k-points) on 16 vCPUs (AMD EPYC).", "Our DFT code, r²SCAN+U single point with band energies (20 atoms, 60 k-points, bands at 13 k-points, spin-polarised): 4.1 min on 4 vCPUs (Intel Xeon).", "Our DFT code, r²SCAN+U+SOC single point with band energies (20 atoms, 60 k-points, bands at 13 k-points, with a search for the band edges over many further k-points): 11 min on 4 vCPUs (Intel Xeon).", "Together these used 10 vCPU-hours."]}}